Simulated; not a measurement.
{"formula": "Ni2Si3", "space_group": "P6_3/mmc", "property": "surface energy and work function", "of": {"face": "(1 0 -1 3)", "termination": "Ni, with NiSi at 0.39 Å beneath it as cut"}, "method": {"name": "r²SCAN on a slab", "program": "dft", "known_error": "In our r²SCAN tests, work functions were 0.2 eV too low on average and up to 0.7 (37 faces of 16 crystals), and five elements' mean surface energies within 21% of measurement; compounds' are untested."}, "notes": ["The slab has no spin, so any moment that Ni would take up at the face is left out.", "The surface stress is rough: in our test on one face of a metal, it went from 0.8 to 1.9 N/m with the mesh and the thickness.", "The cut breaks 26.2 Ni–Si (2.28 to 2.42 Å) and 5.6 Si–Si (2.55 Å) bonds per nm², for the two new faces together.", "The slab is bare and stoichiometric. A learned potential (PET-OMat) chose its cut and starting positions, from which r²SCAN relaxed it. A reconstruction may have been missed, and no other thickness was tried."], "caution": "Some of these results are doubtful; see the notes after them.", "values": {"surface_energy_J_per_m2": 1.59, "work_function_eV": 4.51, "tensile_surface_stress_averaged_over_directions_N_per_m": -1.4, "outer_atoms_move_out_from_slab_middle_A": {"Ni": -2.11}}, "structure": {"cell": {"a": 3.656, "c": 11.077}, "sites": [["Ni", "4f", "1/3", "2/3", 0.1431], ["Si", "2b", 0, 0, 0.25], ["Si", "4f", "1/3", "2/3", 0.5643]], "relaxed_in": "r²SCAN", "starting_structure": "a calculated one from the Alexandria database", "slab": {"atoms": 50, "thickness_A": 12.0, "surface_cell": {"a": 3.66, "b": 14.71, "gamma": 82.9}}}, "ground_state": {"method": "r²SCAN", "program": "dft", "energy_above_hull_meV_per_atom": 15, "magnetic_order": "none"}, "notes_on_the_results": {"notes": ["Relaxing forms new Ni–Si bonds of 2.37 Å in place of severed ones.", "It moves Ni atoms by up to 2.2 Å, so the values are of a face that has rearranged, and may no longer end as it was cut."]}, "run_times": {"this_property": ["The learned potential PET-OMat, first guess at the structure, which DFT may not use (10 atoms): 8 s on 4 vCPUs (Intel Xeon).", "The learned potential PET-OMat, screening and relaxations of candidate slabs, 3 runs (at most 112 atoms): from 20 s (1 face) to 5.6 min (14 faces) on 16 vCPUs (AMD EPYC), summing to 7.3 min.", "r²SCAN relaxation in a fixed cell (50 atoms, 30 k-points, cell with vacuum, 6 steps): 4 s on one H100 GPU.", "r²SCAN relaxation in a fixed cell (40 atoms, 40 k-points, cell with vacuum, 5 steps): 2.1 min on 4 vCPUs (Intel Xeon 6975P-C).", "r²SCAN single point (50 atoms, 60 k-points, cell with vacuum): 4 s on one H100 GPU.", "r²SCAN single point, 2 runs: 24 s (40 atoms, 75 k-points, cell with vacuum) and 46 s (10 atoms, 1,620 k-points) on 16 vCPUs (AMD EPYC).", "r²SCAN single point (10 atoms, 1,575 k-points): 89 s on 4 vCPUs (Intel Xeon Platinum 8259CL).", "r²SCAN relaxation in a fixed cell (10 atoms, 100 k-points, cell with vacuum, 4 steps): 11 s on 4 vCPUs (Intel Xeon).", "r²SCAN relaxation in a fixed cell (20 atoms, 60 k-points, cell with vacuum, 5 steps): 40 s on 16 vCPUs (Intel Xeon).", "r²SCAN single point, 2 runs (10 atoms): 14 s (225 k-points, cell with vacuum) and 20 s (1,350 k-points) on 4 vCPUs (Intel Xeon).", "r²SCAN single point, 2 runs (20 atoms): 16 s (135 k-points, cell with vacuum) and 52 s (810 k-points) on 16 vCPUs.", "Together these used 3.1 vCPU-hours and 9 s of an H100.", "These runs were for 4 cuts of its faces together."]}}